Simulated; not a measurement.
{"formula": "K3La2PaSe6", "space_group": "C2/m", "property": "Bader charges", "method": {"name": "r²SCAN+rVV10, with Bader's analysis of the density", "program": "our DFT code", "known_error": "In our tests on over 100 crystals, our DFT code's and VASP's mean charges of an element differed by 0.01 e in the median, and by about 0.3 e at most, in perchlorates, where our DFT code's match a calculation with all the electrons."}, "notes": ["A Bader charge is not an oxidation state: in a salt it's usually smaller, and in an alloy it also counts how the atoms share the space.", "Our own script averages the atoms' charges, and gives any maximum of the density on a bond between two like atoms of a non-metal or metalloid to those atoms.", "Electrons between the atoms, as in an electride, count as an atom's unless the density has a maximum there.", "The values leave out spin–orbit coupling.", "The remaining notes are on the crystal's structure and ground state.", "Few compounds of Pa have been made, so a missing competing phase is likelier than usual.", "A partly filled 5f shell has several states in r²SCAN, and a calculation can end in one that is up to 0.1 eV per atom above the lowest, with another gap and another ranking of the magnetic orders.", "r²SCAN puts the filled 5f levels of protactinium too high and the empty ones too low, which can close a gap.", "r²SCAN+rVV10 can give a metal moments that are too large, or that the real one lacks, and can choose the wrong order."], "caution": "The crystal's structure or ground state is in some doubt; see the notes after the results.", "structure": {"cell": {"a": 7.535, "b": 13.066, "c": 7.967, "beta": 108.4}, "sites": [["K", "2a", 0, 0, 0], ["K", "4g", 0, 0.3308, 0], ["La", "4h", 0, 0.165, 0.5], ["Pa", "2d", 0, 0.5, 0.5], ["Se", "4i", 0.2501, 0, 0.7176], ["Se", "8j", 0.2331, 0.3376, 0.7158]], "relaxed_in": "r²SCAN+rVV10", "starting_structure": "a calculated one from the Alexandria database"}, "values": {"mean_charges_e": {"K": 0.8, "La": 1.79, "Pa": 2.01, "Se": -1.33}, "mean_basin_volumes_Å3": {"K": 21.5, "La": 22.7, "Pa": 22.8, "Se": 39.9}}, "ground_state": {"method": "r²SCAN+rVV10", "program": "our DFT code", "energy_above_hull_meV_per_atom": 26, "magnetic_order": "antiferromagnetic"}, "notes_on_the_results": {"notes": ["The remaining notes are on the crystal's structure and ground state.", "The ground state's moments on protactinium are the spins alone, without the orbital moments that spin–orbit coupling brings. The real moments on protactinium, and their order, may be quite different, or they may vanish."]}, "run_times": {"this_property": ["Our DFT code, r²SCAN+rVV10 single point with Bader charges (24 atoms, 144 k-points, spin-polarised): 6.8 min on 16 vCPUs (Intel Xeon)."]}}